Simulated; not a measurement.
{"formula": "Sr2Ir5B4", "space_group": "Fmmm", "property": "optical response and colour of a metal", "method": {"name": "r²SCAN", "program": "dft", "known_error": "In our tests on 21 metals, its reflectance near 633 nm missed the measured one by 4 percentage points in the median, but by 19 to 28 in copper, TiN and AuAl₂, and in an earlier test by 38 in VN."}, "notes": ["The spectrum is that of independent particles, without local fields or spin–orbit coupling. The free electrons' damping isn't calculated, but taken as 0.1 eV. The transitions between bands are smeared by 0.1 eV, and their lifetimes, which would smooth peaks and dips, are left out.", "A reflectance is a flat surface's at normal incidence, and the colour is that of its mirror reflection in daylight. They and ε are means over polarisations. The film is free-standing and has that mean ε, and the sunlight is AM1.5G. The sphere is far smaller than the wavelength, and a value for a range is a mean over photon energy.", "The lowest plasmon is taken as the first energy at which ε₁ rises through zero with an ε₂ under 2, or under 5 if that zero is sharp. The strongest peak of energy loss can lie far higher. Over 8 eV ε₁ often grazes zero, so the plasmon can be many eV wide, and another zero could have counted. Its energy hasn't been tested against measurement."], "structure": {"cell": {"a": 5.563, "b": 10.104, "c": 11.3}, "sites": [["Sr", "8i", 0, 0, 0.3577], ["Ir", "4a", 0, 0, 0], ["Ir", "8e", 0.25, 0.25, 0], ["Ir", "8f", 0.25, 0.25, 0.25], ["B", "16m", 0, 0.1622, 0.1296]], "relaxed_in": "r²SCAN", "starting_structure": "a calculated one, made by putting other elements into a structure from the Materials Project or the Crystallography Open Database and relaxing it with the learned potential PET-OMat"}, "values": {"unscreened_plasma_energy_of_free_electrons_eV": 3.44, "least_unscreened_plasma_energy_over_polarisations_eV": 3.24, "polarisation_of_plasmon_and_onset": "along c", "lowest_plasmon_eV": 15.18, "interband_onset_eV": null, "reflectance_percent": {"450 nm": 45, "550 nm": 49, "633 nm": 49, "650 nm": 48}, "permittivity_at_633_nm": {"ε1": 7.8, "ε2": 19}, "interband_ε2": {"0.5 eV": 21, "0.75 eV": 11, "1 eV": 15, "1.25 eV": 17, "1.5 eV": 18, "2 eV": 19, "3 eV": 11, "5 eV": 7.8}, "colour_CIELAB": {"L*": 76, "a*": -2, "b*": 5, "C*": 5}, "sunlight_absorbed_by_an_opaque_piece_percent": 52, "daylight_through_a_10_nm_film_percent": 24, "width_of_hyperbolic_range_eV": 0.0, "absorption_of_a_small_sphere_in_water_um2_per_um3": {"400 to 700 nm": 15, "700 to 1350 nm": 4.8}, "mean_interband_ε2_from_800_to_2500_nm": 16}, "ground_state": {"method": "r²SCAN", "program": "dft", "energy_above_hull_meV_per_atom": 13, "magnetic_order": "none"}, "notes_on_the_results": {"notes": ["The free electrons' plasma energy is 3.44 eV (3.5 along a, 3.2 along b and 3.6 along c). The plasmon is given for light polarised along c, where the crystal conducts best. That polarisation's ε₁ first rises through zero at 0.82 eV, but with an ε₂ of 7.8 that is too damped to count as a plasmon. The lowest zero that is sharp, or has little loss, is the plasmon at 15.18 eV.", "Up to 8 eV, the mean ε₂ of the transitions between bands has a local peak of 19 at 1.7 eV. For light polarised along c, the ε₂ of the transitions between bands is already over 1 at 0.3 eV, the lowest energy that is looked at, so no onset is given. A clear window, in which it stays under 1 just above the plasmon, is looked for only where the plasmon lies under 5 eV.", "At 633 nm, depending on the polarisation, it reflects 49% along a, 53% along b and 44% along c, a contrast of 8 points by the unrounded values.", "The absorption of a small sphere of it in water has no strong, clear peak between 0.5 and 5 eV, but rises to 46 μm² per μm³ by 5 eV. The sphere's plasmon needs ε₁ near −3.5 and a small ε₂.", "From 5.75 eV to 7.63 eV, ε₁ is negative for one polarisation and positive for another, and that is the widest of several such stretches. But to count as hyperbolic it has to be larger in size than ε₂ in both, and no such range is 0.05 eV wide. Within that stretch it comes nearest at 7.16 eV, where ε is 0.09 + 5.1i along a, 3.3 + 6.3i along b and −1.6 + 6.3i along c."]}, "run_times": {"this_property": ["r²SCAN single point with independent-particle optics (11 atoms, 8×8×8 k-mesh, 144 bands, k·p interpolation between the k-points): 2.4 min on 4 vCPUs (AMD EPYC)."]}}